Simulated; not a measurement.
{"formula": "RbAuSe2", "space_group": "P4/mbm", "property": "effective masses", "method": {"name": "r²SCAN+rVV10 without spin–orbit coupling or phonons, as the bare bands' conductivity masses, averaged over each edge's carriers at 300 K", "program": "The DFT code and BoltzTraP2 26.3.1", "known_error": "In our tests against HSE06 with spin–orbit coupling, r²SCAN's mean masses were 8% off for the electrons of 12 semiconductors and 13% off for the holes of nine, which were mostly too light."}, "notes": ["A carrier's mass is the harmonic mean over directions.", "The distance to the next band is the least at one k-point, among the states within 0.1 eV of the edge.", "Coordinates of k are in the reciprocal axes of the conventional cell.", "The remaining notes are on the crystal's structure and ground state.", "The gap in r²SCAN+rVV10 is typically 20 to 30% too narrow, by our tests."], "caution": "The crystal's structure or ground state is in some doubt; see the notes after the results.", "values": {"electron_mass_mₑ": 0.66, "electron_masses_by_direction_mₑ": {"in the ab plane": 2.9, "along c": 0.26}, "electron_density_of_states_mass_mₑ": 3.1, "effective_density_of_conduction_states_at_300_K_per_cm3": 1.4e+20, "conduction_bottom_at": "near k = (0.5, 0.44, 0.23)", "distance_to_the_next_conduction_band_eV": 0.0, "hole_mass_mₑ": 2.7, "hole_masses_by_direction_mₑ": {"in the ab plane": 2.5, "along c": 3.4}, "hole_density_of_states_mass_mₑ": 3.5, "effective_density_of_valence_states_at_300_K_per_cm3": 1.6e+20, "valence_top_at": "Γ", "distance_to_the_next_valence_band_eV": 0.24}, "structure": {"cell": {"a": 7.891, "c": 3.706}, "sites": [["Rb", "2a", 0, 0, 0], ["Au", "2d", 0, 0.5, 0], ["Se", "4h", 0.1488, 0.6488, 0.5]], "relaxed_in": "r²SCAN+rVV10", "starting_structure": "a calculated one, made by putting other elements into a structure from the Materials Project or the Crystallography Open Database and relaxing it with the learned potential PET-OMat"}, "ground_state": {"method": "r²SCAN+rVV10", "program": "dft", "energy_above_hull_meV_per_atom": 0, "magnetic_order": "none"}, "notes_on_the_results": {"notes": ["Two bands meet at the conduction bottom, to within 5 meV.", "The remaining notes are on the crystal's structure and ground state.", "Learned potentials relaxed some other structures of this formula and put them higher, and DFT didn't calculate them, so one may still be lower."]}, "run_times": {"this_property": ["r²SCAN+rVV10 single point with band energies, 2 runs (8 atoms, 54 k-points): 10 s (bands at 2 k-points) and 15 s (bands at 36 k-points) on 4 vCPUs (Intel Xeon).", "r²SCAN+rVV10 single point with band energies, 5 runs (8 atoms, 54 k-points): from 6 s (bands at 188 k-points) to 18 s (bands at 320 k-points) on 16 vCPUs, summing to 57 s.", "BoltzTraP2, band interpolation and Boltzmann transport (8 atoms, 5 bands, 613 irreducible k-points): 15 s on 4 vCPUs (AMD EPYC).", "Together these used 18 vCPU-minutes."]}}